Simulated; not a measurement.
{"formula": "CoAsO4", "space_group": "I4_1md", "property": "quasiparticle band gap", "method": {"name": "G₀W₀ from r²SCAN, without phonons or spin–orbit coupling, but for the values that name the coupling", "program": "dft", "known_error": "In our tests on nine compounds of Fe, Co, Ni, Ru or Pt without moments, whose gaps are under 3 eV, G₀W₀ from r²SCAN missed the measured gap by 0.25 eV on average, and was usually too wide."}, "notes": ["If the gap lies between d levels of Co, it is among the least sure in GW, and can change by over 0.5 eV with the functional that GW starts from.", "For the gap with spin–orbit coupling, each band edge is moved as the coupling moves it in r²SCAN.", "Excitons absorb light below this gap: by some tens of meV in a covalent semiconductor, by up to several tenths of an eV in an oxide, and by 1 to 4 eV where molecular ions or separate groups, such as NO₂⁻ or VO₄³⁻, hold them.", "The DFT code gives the quasiparticle levels, and our own scripts extrapolate them in plane waves and k-points and interpolate them onto a denser mesh of k-points.", "Coordinates of k are in the reciprocal axes of the conventional cell."], "caution": "The crystal's structure or ground state is in some doubt; see the notes after the results.", "values": {"band_gap_eV": 2.12, "gap_type": "indirect, but nearly direct", "valence_top_at": "near k = (0.04, 0, 0.71)", "conduction_bottom_at": "near k = (0, 0, 0.86)", "least_direct_gap_eV": 2.17, "least_direct_gap_at": "near k = (0, 0, 0.75)", "numerical_error_eV": 0.11, "quasiparticle_weight_at_valence_top": 0.68, "quasiparticle_weight_at_conduction_bottom": 0.7, "gap_between_the_same_states_in_r²SCAN_eV": 1.15, "gap_between_the_same_states_with_bare_exchange_eV": 16.8, "band_gap_with_spin_orbit_eV": 2.12, "least_direct_gap_with_spin_orbit_eV": 2.18}, "structure": {"cell": {"a": 6.149, "c": 5.677}, "sites": [["Co", "4a", 0, 0, 0], ["As", "4a", 0, 0, 0.4877], ["O", "8b", 0, 0.1908, 0.7369], ["O", "8b", 0, 0.1927, 0.2533]], "relaxed_in": "r²SCAN+U (U = 2.3 eV on Co)", "starting_structure": "a calculated one from the Alexandria database"}, "ground_state": {"method": "r²SCAN+U", "program": "dft", "energy_above_hull_meV_per_atom": 29, "band_gap_eV": 2.01, "magnetic_order": "none"}, "notes_on_the_results": {"notes": ["G₀W₀ starts from r²SCAN without the U, whose gap on this structure is 1.14 eV.", "At their nearest, the two edges' k-points lie 0.17 Å⁻¹ apart.", "In r²SCAN+U the conduction-band bottom lies elsewhere, at Γ. G₀W₀ puts the band there 0.06 eV above its own bottom.", "On 64 k-points, with the screening and the empty bands cut off at 100 eV, G₀W₀'s gap is an unconverged 2.38 eV. Extrapolating the mesh, from 32 and 64 points, changes that by 0.00 eV. Extrapolating the basis, by runs with harder PAW files and cutoffs of up to 400 eV on a coarser mesh, and by a remainder that is fitted to higher cutoffs in small cells, changes it by −0.25 eV. An edge lies between the mesh's points, where the correction is interpolated. The numerical error is about ±0.11 eV, mostly from interpolating between the mesh's k-points.", " That shortfall comes from our incomplete basis and not from GW, since with the DFT code's basis correction, which these runs lack, it gives 1.0 eV. From HSE06 it gives 1.4 eV without that correction and 1.9 with it.", "Spin–orbit coupling changes r²SCAN's gap by under 0.02 eV.", "The remaining notes are on the crystal's structure and ground state.", "Learned potentials relaxed some other structures of this formula and put them higher, and DFT didn't calculate them, so one may still be lower."]}, "run_times": {"this_property": ["G₀W₀@r²SCAN quasiparticle energies with their ground state, 5 runs (12 atoms): from 11 s (4 k-points, 300 bands, 100 eV screening cutoff) to 83 s (4×4×4 k-mesh, 300 bands, 100 eV screening cutoff) on 4 vCPUs (Intel Xeon), summing to 4.0 min.", "G₀W₀@r²SCAN quasiparticle energies with their ground state (12 atoms, 4 k-points, 2,006 bands, 400 eV screening cutoff): 69 s on 16 vCPUs (Intel Xeon).", "r²SCAN single point, 2 runs (12 atoms): 8 s (5×5×5 k-mesh) and 11 s (7×7×7 k-mesh) on 4 vCPUs (AMD EPYC).", "r²SCAN single point with band energies, 3 runs (12 atoms, 5×5×5 k-mesh): from 12 s (bands at 24 k-points) to 17 s (bands at 61 k-points) on 4 vCPUs (AMD EPYC), summing to 44 s.", "r²SCAN+SOC single point with band energies (12 atoms, 5×5×5 k-mesh, with a search for the band edges over many further k-points): 6 s on 16 vCPUs (AMD EPYC).", "r²SCAN single point with band energies (12 atoms, 5×5×5 k-mesh, bands at 2 k-points): 10 s on 4 vCPUs (Intel Xeon).", "r²SCAN+U single point with band energies (12 atoms, 7×7×7 k-mesh, bands at 5 k-points): 19 s on 4 vCPUs (Intel Xeon).", "Together these used 42 vCPU-minutes."]}}